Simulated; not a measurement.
{"formula": "YCuZn3", "space_group": "Cmcm", "property": "relaxed structure and formation energy", "method": {"name": "r²SCAN", "program": "dft", "known_error": "On alloys and other crystals with few anions or none in our tests, it missed measured formation enthalpies by 0.05 eV per atom and volumes by 1.5% on average. Its competing phases and elements may have used any of our builds. Put on one zero, their energies agreed within 0.13 meV per atom in nine of ten, but about one magnetic run in fifty ended in another state."}, "notes": ["The hull is built from a list of measured and predicted phases of these elements, in the same method. Most of those were relaxed by a learned potential and then loosely by DFT, which in a few left the potential's cell as it was.", "In our tests the cohesive energies of 22 transition metals missed by 0.4 eV per atom on average, and a compound carries its elements' errors in proportion.", "The states at the Fermi level are averaged over about 0.1 eV.", "A label such as Zn1 counts that element's sites, in the structure's order.", "The formation energy is relative to hcp Y (ferromagnetic in r²SCAN, unlike the real metal; the moments lower that metal by about 40 meV per Y atom), fcc Cu and hcp Zn.", "Our list of phases has no other structure of this formula, so none was compared."], "values": {"formation_energy_eV_per_atom": -0.313, "energy_above_hull_meV_per_atom": 54, "cohesive_energy_eV_per_atom": 2.8, "band_gap_eV": 0.0, "states_at_fermi_level_per_eV_per_atom": 0.51, "unenhanced_sommerfeld_coefficient_mJ_per_K2_per_mol_of_atoms": 1.21, "density_g_per_cm3": 6.74, "volume_Å3_per_atom": 17.17, "magnetic_order": "none", "dimensions_of_bonding": 3, "is_polar": false, "nearest_neighbours_Å": {"Cu–Zn": 2.38, "Y–Cu": 3.06}, "neighbours": {"Y": "4 Cu (2 at 3.06 and 2 at 3.07 Å) and 12 Zn at 3.07 to 3.36 Å", "Cu": "5 Zn (1 at 2.38 and 4 at 2.47 Å) and 4 Y (2 at 3.06 and 2 at 3.07 Å)", "Zn1": "1 Cu at 2.38 Å, 4 Zn at 2.52 Å and 4 Y (2 at 3.07 and 2 at 3.08 Å)", "Zn2": "2 Cu at 2.47 Å, 6 Zn at 2.52 to 2.95 Å and 4 Y (2 at 3.34 and 2 at 3.36 Å) [distorted cuboctahedron]"}, "lowest_mixture_of_other_formulas": [{"formula": "YCu2Zn3", "space_group": "P6/mmm", "share_of_atoms": 0.6, "formation_energy_eV_per_atom": -0.342, "structure_is_by_analogy": true}, {"formula": "YZn3", "space_group": "Pnma", "share_of_atoms": 0.4, "formation_energy_eV_per_atom": -0.407, "structure_is_from": "the Materials Project"}], "energy_above_that_mixture_meV_per_atom": 54}, "structure": {"cell": {"a": 5.656, "b": 10.731, "c": 5.657}, "sites": [["Y", "4c", 0, 0.2485, 0.25], ["Cu", "4c", 0, 0.6404, 0.25], ["Zn", "4c", 0, 0.8624, 0.25], ["Zn", "8e", 0.2604, 0, 0]], "relaxed_in": "r²SCAN", "before_relaxation": {"source": "a calculated one from the Alexandria database", "space_group": "Cmcm", "cell": {"a": 5.672, "b": 10.996, "c": 5.695}, "sites": [["Y", "4c", 0, 0.2474, 0.25], ["Cu", "4c", 0, 0.6426, 0.25], ["Zn", "4c", 0, 0.8615, 0.25], ["Zn", "8e", 0.2608, 0, 0]]}}, "notes_on_the_results": {"notes": ["DFT reaches this structure both by itself and after a learned potential has taken the relaxation's first steps. No distortion of lower symmetry was looked for, except any that an order of spins or orbitals brings, so the crystal may be unstable against one.", "No lower state came from starting with parallel or opposed spins."]}, "run_times": {"relaxation_and_ground_state": ["The learned potential PET-MAD, first guess at the structure, which DFT may not use (10 atoms): 12 s on 4 vCPUs (AMD EPYC).", "r²SCAN single point, 10 runs (10 atoms): from 12 s (252 k-points, light settings) to 34 s (200 k-points, spin-polarised, light settings) on 4 vCPUs (AMD EPYC), summing to 3.0 min.", "r²SCAN single point, 4 runs (20 atoms, spin-polarised, light settings): from 13 s (100 k-points) to 32 s (126 k-points) on 16 vCPUs (AMD EPYC), summing to 79 s.", "r²SCAN relaxation, 3 runs (10 atoms): from 9 s (240 k-points, 4 steps) to 14 s (240 k-points, 9 steps) on 16 vCPUs (AMD EPYC), summing to 33 s.", "r²SCAN relaxation (10 atoms, 96 k-points, 5 steps): 15 s on 4 vCPUs (AMD EPYC).", "r²SCAN single point with band energies (10 atoms, 300 k-points, bands at 207 k-points): 9 s on 16 vCPUs (AMD EPYC).", "Together these used 46 vCPU-minutes."]}}